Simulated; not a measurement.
{"material": "amorphous Sm₀.₆Hf₀.₄O₁.₇ on 4H-SiC", "family": "amorphous insulators on GaN and silicon carbide", "design": {"channel": "4H-SiC", "host": "Sm", "guest": "Hf", "share": 0.4, "nitrogen": 0}, "what": "one periodic stack of amorphous Sm₀.₆Hf₀.₄O₁.₇ and 4H-SiC(0001), with two interfaces", "formula": "Hf13Sm20C120H24O68Si120", "method": "Quenched from the melt with the learned potential PET-MAD, and partly relaxed in r²SCAN (our DFT code) with the channel's inner planes held. The barriers use this stack's line-up, HSE06 edges for the channel, and dielectric-dependent PBE0 edges for the vibrating glass. The channel is two mirrored halves, whose backs are capped with hydrogen and face each other across a gap.", "check_against_measurements": {"summary": "Barriers for holes were compared with 18 photoemission values from three groups, mostly of simple oxides on GaN. A change of insulator within one group's values was 0.63 eV off, against 1.03 eV for predicting no change, but among the metal oxides alone it was hardly better than predicting no change. Barriers for electrons failed the same check (1.6 eV off, no better than no change), and oxynitrides, the interface's own dipole and the other properties are unchecked.", "properties": {"barrier for holes": {"bar": "missed, with an error in a change of 0.63 eV, where 0.5 was allowed and predicting no change gives 1.03", "least_change_taken_as_resolved": "0.65 eV"}}, "failed": {"barrier for electrons": "an error in a change of 1.63 eV, against a bar of 0.50 and 1.60 for predicting no change"}}, "known_limit": "Against 12 measured cases on GaN and SiC, ten of this method's conduction edges were within about 0.8 eV, as often high as low. MgO's was about 3 eV too low, and that of an oxide of Al and Ti 1.5 eV too high. So a change in the barrier for electrons between insulators was no better than predicting none. Where our DFT code holds a lanthanide's 4f shell in the core, it uses pslibrary's PAW files with an added f projector. That projector was set by agreement with VASP, so a repeat in VASP isn't wholly independent.", "caveats": ["The learned potential treated Sm as Y. DFT has Sm with its 4f shell in the core, so the edges leave out any 4f levels.", "By our own rule, a cell is partly crystallised if its cations' strongest Bragg peak is over half a perfect crystal's. Glassy ones have 0.15 to 0.4 of it, and some lie between.", "The hybrid's gaps of these glasses can miss those of real films by about 2 eV either way. Silica's is 9.9 eV against a measured 8.9 (Afanas'ev and Stesmans, 2000), and MgO's barriers on GaN are 2.3 eV for holes and 0.1 for electrons, against a measured 1.2 and 2.8 (Supardan and colleagues, 2019)."], "quench_ps": 13.8, "partly_crystallised": false, "strongest_bragg_peak_of_the_cations": 0.311, "barriers_ev": {"electrons": 0.427, "holes": 2.31}, "r2scan_gap_at_one_k_point_ev": 1.321, "largest_force_left_ev_angstrom": 0.189, "structure_from_learned_potential": {"lattice_angstrom": [[9.228, 5.328, 0.0], [-9.228, 5.328, 0.0], [0.0, 0.0, 44.427]], "sites_fractional": [["Si", 0.9962, 0.5057, 0.6167], ["Si", 0.1693, 0.8428, 0.6194], ["Si", 0.0, 0.0037, 0.6083], ["Si", 0.1656, 0.3449, 0.6191], ["Si", 0.332, 0.6723, 0.6155], ["Si", 0.335, 0.1779, 0.6184], ["Si", 0.5019, 0.5094, 0.6174], ["Si", 0.6704, 0.837, 0.6174], ["Si", 0.5041, 0.0007, 0.6174], ["Si", 0.6587, 0.3317, 0.6171], ["Si", 0.8321, 0.6706, 0.6186], ["Si", 0.8358, 0.1756, 0.6172], ["C", 0.1644, 0.6739, 0.6031], ["C", 0.3361, 0.0077, 0.6045], ["C", 0.1662, 0.1746, 0.6042], ["C", 0.3316, 0.5039, 0.6028], ["C", 0.5023, 0.8354, 0.6023], ["C", 0.4975, 0.3393, 0.6026], ["C", 0.6696, 0.672, 0.6027], ["C", 0.8343, 0.0063, 0.6025], ["C", 0.6672, 0.1685, 0.6026], ["C", 0.8286, 0.5021, 0.6035], ["C", 0.0014, 0.8366, 0.6029], ["C", 0.0012, 0.3406, 0.6028], ["Si", 0.1662, 0.6682, 0.5605], ["Si", 0.3343, 0.0014, 0.5612], ["Si", 0.1677, 0.1692, 0.5599], ["Si", 0.3327, 0.5005, 0.5605], ["Si", 0.5003, 0.8333, 0.5602], ["Si", 0.4998, 0.3342, 0.5605], ["Si", 0.6667, 0.6669, 0.5605], ["Si", 0.8325, 0.0008, 0.5594], ["Si", 0.6666, 0.1671, 0.5604], ["Si", 0.8318, 0.5, 0.5607], ["Si", 0.0002, 0.8327, 0.5597], ["Si", 0.0005, 0.3352, 0.5604], ["C", 0.1667, 0.5, 0.5461], ["C", 0.3333, 0.8333, 0.5461], ["C", 0.1667, 1.0, 0.5461], ["C", 0.3333, 0.3333, 0.5461], ["C", 0.5, 0.6667, 0.5461], ["C", 0.5, 0.1667, 0.5461], ["C", 0.6667, 0.5, 0.5461], ["C", 0.8333, 0.8333, 0.5461], ["C", 0.6667, 1.0, 0.5461], ["C", 0.8333, 0.3333, 0.5461], ["C", 0.0, 0.6667, 0.5461], ["C", 0.0, 0.1667, 0.5461], ["Si", 0.1667, 0.5, 0.5035], ["Si", 0.3333, 0.8333, 0.5035], ["Si", 0.1667, 1.0, 0.5035], ["Si", 0.3333, 0.3333, 0.5035], ["Si", 0.5, 0.6667, 0.5035], ["Si", 0.5, 0.1667, 0.5035], ["Si", 0.6667, 0.5, 0.5035], ["Si", 0.8333, 0.8333, 0.5035], ["Si", 0.6667, 1.0, 0.5035], ["Si", 0.8333, 0.3333, 0.5035], ["Si", 0.0, 0.6667, 0.5035], ["Si", 0.0, 0.1667, 0.5035], ["C", 0.1667, 0.6667, 0.4893], ["C", 0.3333, 0.0, 0.4893], ["C", 0.1667, 0.1667, 0.4893], ["C", 0.3333, 0.5, 0.4893], ["C", 0.5, 0.8333, 0.4893], ["C", 0.5, 0.3333, 0.4893], ["C", 0.6667, 0.6667, 0.4893], ["C", 0.8333, 0.0, 0.4893], ["C", 0.6667, 0.1667, 0.4893], ["C", 0.8333, 0.5, 0.4893], ["C", 0.0, 0.8333, 0.4893], ["C", 0.0, 0.3333, 0.4893], ["Si", 0.1667, 0.6667, 0.4468], ["Si", 0.3333, 0.0, 0.4468], ["Si", 0.1667, 0.1667, 0.4468], ["Si", 0.3333, 0.5, 0.4468], ["Si", 0.5, 0.8333, 0.4468], ["Si", 0.5, 0.3333, 0.4468], ["Si", 0.6667, 0.6667, 0.4468], ["Si", 0.8333, 0.0, 0.4468], ["Si", 0.6667, 0.1667, 0.4468], ["Si", 0.8333, 0.5, 0.4468], ["Si", 0.0, 0.8333, 0.4468], ["Si", 0.0, 0.3333, 0.4468], ["C", 1.0, 0.5, 0.4328], ["C", 0.1667, 0.8333, 0.4328], ["C", 0.0, 0.0, 0.4328], ["C", 0.1667, 0.3333, 0.4328], ["C", 0.3333, 0.6667, 0.4328], ["C", 0.3333, 0.1667, 0.4328], ["C", 0.5, 0.5, 0.4328], ["C", 0.6667, 0.8333, 0.4328], ["C", 0.5, 1.0, 0.4328], ["C", 0.6667, 0.3333, 0.4328], ["C", 0.8333, 0.6667, 0.4328], ["C", 0.8333, 0.1667, 0.4328], ["Si", 1.0, 0.5, 0.3901], ["Si", 0.1667, 0.8333, 0.3901], ["Si", 0.0, 0.0, 0.3901], ["Si", 0.1667, 0.3333, 0.3901], ["Si", 0.3333, 0.6667, 0.3901], ["Si", 0.3333, 0.1667, 0.3901], ["Si", 0.5, 0.5, 0.3901], ["Si", 0.6667, 0.8333, 0.3901], ["Si", 0.5, 1.0, 0.3901], ["Si", 0.6667, 0.3333, 0.3901], ["Si", 0.8333, 0.6667, 0.3901], ["Si", 0.8333, 0.1667, 0.3901], ["C", 0.1667, 0.6667, 0.3759], ["C", 0.3333, 0.0, 0.3759], ["C", 0.1667, 0.1667, 0.3759], ["C", 0.3333, 0.5, 0.3759], ["C", 0.5, 0.8333, 0.3759], ["C", 0.5, 0.3333, 0.3759], ["C", 0.6667, 0.6667, 0.3759], ["C", 0.8333, 0.0, 0.3759], ["C", 0.6667, 0.1667, 0.3759], ["C", 0.8333, 0.5, 0.3759], ["C", 0.0, 0.8333, 0.3759], ["C", 0.0, 0.3333, 0.3759], ["H", 0.1667, 0.6667, 0.3519], ["H", 0.3333, 0.0, 0.3519], ["H", 0.1667, 0.1667, 0.3519], ["H", 0.3333, 0.5, 0.3519], ["H", 0.5, 0.8333, 0.3519], ["H", 0.5, 0.3333, 0.3519], ["H", 0.6667, 0.6667, 0.3519], ["H", 0.8333, 0.0, 0.3519], ["H", 0.6667, 0.1667, 0.3519], ["H", 0.8333, 0.5, 0.3519], ["H", 0.0, 0.8333, 0.3519], ["H", 0.0, 0.3333, 0.3519], ["Si", 0.9969, 0.4946, 0.0008], ["Si", 0.1654, 0.8283, 0.9995], ["Si", 0.0026, 0.0021, 0.9976], ["Si", 0.1681, 0.3319, 0.9992], ["Si", 0.3309, 0.6635, 0.999], ["Si", 0.3346, 0.1615, 0.9994], ["Si", 0.5053, 0.5047, 0.9989], ["Si", 0.6754, 0.8361, 0.0016], ["Si", 0.5, 0.9928, 0.0006], ["Si", 0.6685, 0.3365, 0.9987], ["Si", 0.8372, 0.668, 0.0011], ["Si", 0.8303, 0.166, 0.9994], ["C", 0.1663, 0.6639, 0.0141], ["C", 0.333, 0.9958, 0.0138], ["C", 0.1694, 0.1655, 0.0131], ["C", 0.3353, 0.4995, 0.0129], ["C", 0.5008, 0.8278, 0.0143], ["C", 0.4997, 0.3335, 0.0127], ["C", 0.6692, 0.666, 0.0148], ["C", 0.8392, 0.0041, 0.0143], ["C", 0.6644, 0.1669, 0.0135], ["C", 0.8326, 0.4988, 0.0147], ["C", 0.003, 0.8364, 0.0135], ["C", 0.0008, 0.33, 0.0141], ["Si", 0.1669, 0.6664, 0.0565], ["Si", 0.333, 0.9993, 0.0565], ["Si", 0.1668, 0.1662, 0.0561], ["Si", 0.3338, 0.5001, 0.0561], ["Si", 0.4997, 0.832, 0.0567], ["Si", 0.4999, 0.3334, 0.0561], ["Si", 0.6667, 0.6661, 0.0569], ["Si", 0.8352, 0.0013, 0.0565], ["Si", 0.6664, 0.1672, 0.0563], ["Si", 0.8328, 0.4994, 0.0568], ["Si", 0.0007, 0.8345, 0.0563], ["Si", 0.0002, 0.3324, 0.0564], ["C", 0.1667, 0.5, 0.0707], ["C", 0.3333, 0.8333, 0.0707], ["C", 0.1667, 1.0, 0.0707], ["C", 0.3333, 0.3333, 0.0707], ["C", 0.5, 0.6667, 0.0707], ["C", 0.5, 0.1667, 0.0707], ["C", 0.6667, 0.5, 0.0707], ["C", 0.8333, 0.8333, 0.0707], ["C", 0.6667, 1.0, 0.0707], ["C", 0.8333, 0.3333, 0.0707], ["C", 0.0, 0.6667, 0.0707], ["C", 0.0, 0.1667, 0.0707], ["Si", 0.1667, 0.5, 0.1133], ["Si", 0.3333, 0.8333, 0.1133], ["Si", 0.1667, 1.0, 0.1133], ["Si", 0.3333, 0.3333, 0.1133], ["Si", 0.5, 0.6667, 0.1133], ["Si", 0.5, 0.1667, 0.1133], ["Si", 0.6667, 0.5, 0.1133], ["Si", 0.8333, 0.8333, 0.1133], ["Si", 0.6667, 1.0, 0.1133], ["Si", 0.8333, 0.3333, 0.1133], ["Si", 0.0, 0.6667, 0.1133], ["Si", 0.0, 0.1667, 0.1133], ["C", 0.1667, 0.6667, 0.1275], ["C", 0.3333, 0.0, 0.1275], ["C", 0.1667, 0.1667, 0.1275], ["C", 0.3333, 0.5, 0.1275], ["C", 0.5, 0.8333, 0.1275], ["C", 0.5, 0.3333, 0.1275], ["C", 0.6667, 0.6667, 0.1275], ["C", 0.8333, 0.0, 0.1275], ["C", 0.6667, 0.1667, 0.1275], ["C", 0.8333, 0.5, 0.1275], ["C", 0.0, 0.8333, 0.1275], ["C", 0.0, 0.3333, 0.1275], ["Si", 0.1667, 0.6667, 0.17], ["Si", 0.3333, 0.0, 0.17], ["Si", 0.1667, 0.1667, 0.17], ["Si", 0.3333, 0.5, 0.17], ["Si", 0.5, 0.8333, 0.17], ["Si", 0.5, 0.3333, 0.17], ["Si", 0.6667, 0.6667, 0.17], ["Si", 0.8333, 0.0, 0.17], ["Si", 0.6667, 0.1667, 0.17], ["Si", 0.8333, 0.5, 0.17], ["Si", 0.0, 0.8333, 0.17], ["Si", 0.0, 0.3333, 0.17], ["C", 1.0, 0.5, 0.1841], ["C", 0.1667, 0.8333, 0.1841], ["C", 0.0, 0.0, 0.1841], ["C", 0.1667, 0.3333, 0.1841], ["C", 0.3333, 0.6667, 0.1841], ["C", 0.3333, 0.1667, 0.1841], ["C", 0.5, 0.5, 0.1841], ["C", 0.6667, 0.8333, 0.1841], ["C", 0.5, 1.0, 0.1841], ["C", 0.6667, 0.3333, 0.1841], ["C", 0.8333, 0.6667, 0.1841], ["C", 0.8333, 0.1667, 0.1841], ["Si", 1.0, 0.5, 0.2267], ["Si", 0.1667, 0.8333, 0.2267], ["Si", 0.0, 0.0, 0.2267], ["Si", 0.1667, 0.3333, 0.2267], ["Si", 0.3333, 0.6667, 0.2267], ["Si", 0.3333, 0.1667, 0.2267], ["Si", 0.5, 0.5, 0.2267], ["Si", 0.6667, 0.8333, 0.2267], ["Si", 0.5, 1.0, 0.2267], ["Si", 0.6667, 0.3333, 0.2267], ["Si", 0.8333, 0.6667, 0.2267], ["Si", 0.8333, 0.1667, 0.2267], ["C", 0.1667, 0.6667, 0.2409], ["C", 0.3333, 0.0, 0.2409], ["C", 0.1667, 0.1667, 0.2409], ["C", 0.3333, 0.5, 0.2409], ["C", 0.5, 0.8333, 0.2409], ["C", 0.5, 0.3333, 0.2409], ["C", 0.6667, 0.6667, 0.2409], ["C", 0.8333, 0.0, 0.2409], ["C", 0.6667, 0.1667, 0.2409], ["C", 0.8333, 0.5, 0.2409], ["C", 0.0, 0.8333, 0.2409], ["C", 0.0, 0.3333, 0.2409], ["H", 0.1667, 0.6667, 0.265], ["H", 0.3333, 0.0, 0.265], ["H", 0.1667, 0.1667, 0.265], ["H", 0.3333, 0.5, 0.265], ["H", 0.5, 0.8333, 0.265], ["H", 0.5, 0.3333, 0.265], ["H", 0.6667, 0.6667, 0.265], ["H", 0.8333, 0.0, 0.265], ["H", 0.6667, 0.1667, 0.265], ["H", 0.8333, 0.5, 0.265], ["H", 0.0, 0.8333, 0.265], ["H", 0.0, 0.3333, 0.265], ["O", 0.0299, 0.9055, 0.8794], ["O", 0.759, 0.6988, 0.8404], ["Hf", 0.5386, 0.6306, 0.8257], ["Sm", 0.3623, 0.3907, 0.6884], ["O", 0.3351, 0.4795, 0.7962], ["Hf", 0.815, 0.8328, 0.8766], ["O", 0.1731, 0.327, 0.962], ["O", 0.989, 0.0755, 0.7774], ["O", 0.8194, 0.5041, 0.7785], ["O", 0.4652, 0.0019, 0.8489], ["O", 0.9367, 0.9406, 0.7178], ["O", 0.0015, 0.3742, 0.7855], ["O", 0.2203, 0.9845, 0.7159], ["O", 0.8486, 0.1858, 0.6534], ["Sm", 0.9869, 0.7749, 0.6927], ["O", 0.9877, 0.4852, 0.9649], ["O", 0.6877, 0.8522, 0.6533], ["O", 0.6353, 0.3071, 0.6529], ["O", 0.7207, 0.0267, 0.7808], ["O", 0.3244, 0.543, 0.8551], ["Sm", 0.6367, 0.4183, 0.7456], ["Hf", 0.7123, 0.5415, 0.9329], ["O", 0.194, 0.8007, 0.8991], ["Hf", 0.1502, 0.3733, 0.8693], ["Sm", 0.5371, 0.1371, 0.9324], ["O", 0.4834, 0.4128, 0.8325], ["O", 0.0992, 0.2425, 0.8316], ["O", 0.6951, 0.2187, 0.8923], ["Hf", 0.5431, 0.963, 0.8102], ["O", 0.0201, 0.4445, 0.8477], ["Sm", 0.3507, 0.3249, 0.9334], ["O", 0.3369, 0.1491, 0.9614], ["O", 0.1755, 0.2248, 0.7157], ["O", 0.4954, 0.9724, 0.9644], ["O", 0.8518, 0.6891, 0.6544], ["Sm", 0.5101, 0.2618, 0.8637], ["Sm", 0.9883, 0.5066, 0.748], ["O", 0.324, 0.6762, 0.6522], ["O", 0.0177, 0.3912, 0.7079], ["O", 0.4309, 0.9778, 0.7761], ["Sm", 0.9733, 0.1601, 0.6917], ["O", 0.1813, 0.2553, 0.9004], ["Hf", 0.8671, 0.4068, 0.8801], ["Hf", 0.6598, 0.0216, 0.8741], ["O", 0.4961, 0.4823, 0.7292], ["O", 0.5745, 0.2235, 0.7174], ["Sm", 0.7902, 0.872, 0.7586], ["O", 0.3372, 0.5825, 0.7053], ["Hf", 0.9204, 0.1866, 0.8035], ["Sm", 0.8819, 0.6083, 0.8205], ["O", 0.6338, 0.837, 0.8534], ["O", 0.5484, 0.3804, 0.9073], ["Sm", 0.1503, 0.955, 0.9279], ["Sm", 0.3956, 0.0657, 0.6826], ["Hf", 0.2519, 0.8474, 0.7464], ["O", 0.1293, 0.7513, 0.8318], ["Sm", 0.7879, 0.327, 0.6861], ["O", 0.696, 0.8451, 0.9657], ["Hf", 0.1371, 0.0704, 0.7458], ["O", 0.8251, 0.5177, 0.7158], ["O", 0.8389, 0.6683, 0.9646], ["O", 0.517, 0.5158, 0.9608], ["O", 0.7867, 0.1395, 0.712], ["O", 0.1594, 0.8165, 0.9624], ["O", 0.4155, 0.905, 0.7134], ["O", 0.1676, 0.8581, 0.6561], ["O", 0.165, 0.3554, 0.6565], ["O", 0.0821, 0.8571, 0.7629], ["Hf", 0.2934, 0.2743, 0.8114], ["O", 0.3276, 0.1939, 0.655], ["O", 0.6332, 0.6729, 0.7845], ["O", 0.6622, 0.3477, 0.9612], ["O", 0.2942, 0.1219, 0.8396], ["O", 0.1245, 0.6871, 0.7123], ["O", 0.9929, 0.5058, 0.6537], ["O", 0.3232, 0.6589, 0.9612], ["O", 0.8197, 0.1656, 0.9629], ["O", 0.4459, 0.7526, 0.8082], ["O", 0.6017, 0.8231, 0.7326], ["O", 0.3087, 0.1998, 0.7725], ["Sm", 0.2036, 0.5859, 0.8139], ["Sm", 0.5162, 0.801, 0.6837], ["O", 0.6967, 0.7039, 0.9095], ["O", 0.2175, 0.6571, 0.7657], ["O", 0.3497, 0.0927, 0.9006], ["Sm", 0.5308, 0.7815, 0.9369], ["Hf", 0.1602, 0.5592, 0.6837], ["Hf", 0.2245, 0.9182, 0.8614], ["O", 0.7467, 0.4253, 0.849], ["O", 0.5049, 0.9845, 0.654], ["O", 0.0359, 0.3987, 0.9047], ["O", 0.7485, 0.1291, 0.833], ["Sm", 0.6067, 0.0475, 0.7393], ["O", 0.839, 0.0286, 0.8924], ["O", 0.8815, 0.5555, 0.9086], ["O", 0.5016, 0.5223, 0.6534], ["Sm", 0.426, 0.6124, 0.7534], ["Sm", 0.9774, 0.1833, 0.9327], ["Sm", 0.1243, 0.6236, 0.9325], ["O", 0.5303, 0.9393, 0.9082], ["O", 0.0155, 0.0156, 0.9598]]}, "structure_after_r2scan": {"lattice_angstrom": [[9.228, 5.328, 0.0], [-9.228, 5.328, 0.0], [0.0, 0.0, 44.427]], "sites_fractional": [["Si", 0.9952, 0.503, 0.617], ["Si", 0.1664, 0.8366, 0.6191], ["Si", 0.9999, 0.0013, 0.6078], ["Si", 0.1652, 0.3391, 0.6174], ["Si", 0.3286, 0.6677, 0.6165], ["Si", 0.3353, 0.1692, 0.6174], ["Si", 0.5015, 0.5113, 0.6172], ["Si", 0.676, 0.8384, 0.6173], ["Si", 0.5044, 0.9988, 0.6181], ["Si", 0.6599, 0.3342, 0.617], ["Si", 0.8297, 0.6664, 0.6177], ["Si", 0.8352, 0.1741, 0.6156], ["C", 0.1633, 0.6703, 0.6031], ["C", 0.3353, 0.0014, 0.6042], ["C", 0.1675, 0.1706, 0.6034], ["C", 0.3309, 0.5023, 0.6025], ["C", 0.5023, 0.8325, 0.6036], ["C", 0.4964, 0.3385, 0.6029], ["C", 0.6692, 0.6712, 0.6022], ["C", 0.8355, 0.006, 0.6014], ["C", 0.6654, 0.168, 0.6027], ["C", 0.8296, 0.5005, 0.6029], ["C", 1.0, 0.834, 0.6029], ["C", 0.0014, 0.3392, 0.6023], ["Si", 0.1661, 0.6675, 0.5606], ["Si", 0.3344, 0.9999, 0.561], ["Si", 0.1675, 0.1682, 0.5594], ["Si", 0.3327, 0.5005, 0.5604], ["Si", 0.5002, 0.8324, 0.5608], ["Si", 0.4997, 0.3344, 0.5606], ["Si", 0.6665, 0.6666, 0.5603], ["Si", 0.8328, 0.0006, 0.5588], ["Si", 0.6661, 0.167, 0.5605], ["Si", 0.8321, 0.4995, 0.5606], ["Si", 0.9999, 0.8323, 0.5596], ["Si", 0.0006, 0.3354, 0.5602], ["C", 0.1667, 0.5, 0.5461], ["C", 0.3333, 0.8333, 0.5461], ["C", 0.1667, 1.0, 0.5461], ["C", 0.3333, 0.3333, 0.5461], ["C", 0.5, 0.6667, 0.5461], ["C", 0.5, 0.1667, 0.5461], ["C", 0.6667, 0.5, 0.5461], ["C", 0.8333, 0.8333, 0.5461], ["C", 0.6667, 1.0, 0.5461], ["C", 0.8333, 0.3333, 0.5461], ["C", 0.0, 0.6667, 0.5461], ["C", 0.0, 0.1667, 0.5461], ["Si", 0.1667, 0.5, 0.5035], ["Si", 0.3333, 0.8333, 0.5035], ["Si", 0.1667, 1.0, 0.5035], ["Si", 0.3333, 0.3333, 0.5035], ["Si", 0.5, 0.6667, 0.5035], ["Si", 0.5, 0.1667, 0.5035], ["Si", 0.6667, 0.5, 0.5035], ["Si", 0.8333, 0.8333, 0.5035], ["Si", 0.6667, 1.0, 0.5035], ["Si", 0.8333, 0.3333, 0.5035], ["Si", 0.0, 0.6667, 0.5035], ["Si", 0.0, 0.1667, 0.5035], ["C", 0.1667, 0.6667, 0.4893], ["C", 0.3333, 0.0, 0.4893], ["C", 0.1667, 0.1667, 0.4893], ["C", 0.3333, 0.5, 0.4893], ["C", 0.5, 0.8333, 0.4893], ["C", 0.5, 0.3333, 0.4893], ["C", 0.6667, 0.6667, 0.4893], ["C", 0.8333, 0.0, 0.4893], ["C", 0.6667, 0.1667, 0.4893], ["C", 0.8333, 0.5, 0.4893], ["C", 0.0, 0.8333, 0.4893], ["C", 0.0, 0.3333, 0.4893], ["Si", 0.1667, 0.6667, 0.4468], ["Si", 0.3333, 0.0, 0.4468], ["Si", 0.1667, 0.1667, 0.4468], ["Si", 0.3333, 0.5, 0.4468], ["Si", 0.5, 0.8333, 0.4468], ["Si", 0.5, 0.3333, 0.4468], ["Si", 0.6667, 0.6667, 0.4468], ["Si", 0.8333, 0.0, 0.4468], ["Si", 0.6667, 0.1667, 0.4468], ["Si", 0.8333, 0.5, 0.4468], ["Si", 0.0, 0.8333, 0.4468], ["Si", 0.0, 0.3333, 0.4468], ["C", 1.0, 0.5, 0.4328], ["C", 0.1667, 0.8333, 0.4328], ["C", 0.0, 0.0, 0.4328], ["C", 0.1667, 0.3333, 0.4328], ["C", 0.3333, 0.6667, 0.4328], ["C", 0.3333, 0.1667, 0.4328], ["C", 0.5, 0.5, 0.4328], ["C", 0.6667, 0.8333, 0.4328], ["C", 0.5, 1.0, 0.4328], ["C", 0.6667, 0.3333, 0.4328], ["C", 0.8333, 0.6667, 0.4328], ["C", 0.8333, 0.1667, 0.4328], ["Si", 1.0, 0.5, 0.3901], ["Si", 0.1667, 0.8333, 0.3901], ["Si", 0.0, 0.0, 0.3901], ["Si", 0.1667, 0.3333, 0.3901], ["Si", 0.3333, 0.6667, 0.3901], ["Si", 0.3333, 0.1667, 0.3901], ["Si", 0.5, 0.5, 0.3901], ["Si", 0.6667, 0.8333, 0.3901], ["Si", 0.5, 1.0, 0.3901], ["Si", 0.6667, 0.3333, 0.3901], ["Si", 0.8333, 0.6667, 0.3901], ["Si", 0.8333, 0.1667, 0.3901], ["C", 0.1667, 0.6667, 0.3759], ["C", 0.3333, 0.0, 0.3759], ["C", 0.1667, 0.1667, 0.3759], ["C", 0.3333, 0.5, 0.3759], ["C", 0.5, 0.8333, 0.3759], ["C", 0.5, 0.3333, 0.3759], ["C", 0.6667, 0.6667, 0.3759], ["C", 0.8333, 0.0, 0.3759], ["C", 0.6667, 0.1667, 0.3759], ["C", 0.8333, 0.5, 0.3759], ["C", 0.0, 0.8333, 0.3759], ["C", 0.0, 0.3333, 0.3759], ["H", 0.1667, 0.6667, 0.3519], ["H", 0.3333, 0.0, 0.3519], ["H", 0.1667, 0.1667, 0.3519], ["H", 0.3333, 0.5, 0.3519], ["H", 0.5, 0.8333, 0.3519], ["H", 0.5, 0.3333, 0.3519], ["H", 0.6667, 0.6667, 0.3519], ["H", 0.8333, 0.0, 0.3519], ["H", 0.6667, 0.1667, 0.3519], ["H", 0.8333, 0.5, 0.3519], ["H", 0.0, 0.8333, 0.3519], ["H", 0.0, 0.3333, 0.3519], ["Si", 0.9969, 0.495, 0.0006], ["Si", 0.1648, 0.826, 0.9999], ["Si", 0.0039, 0.999, 0.9992], ["Si", 0.1697, 0.3312, 0.9991], ["Si", 0.3355, 0.664, 0.9997], ["Si", 0.3329, 0.1608, 0.0013], ["Si", 0.5047, 0.5046, 0.9993], ["Si", 0.6735, 0.8376, 0.0019], ["Si", 0.4925, 0.9895, 0.0016], ["Si", 0.6677, 0.3389, 0.9994], ["Si", 0.8358, 0.668, 0.0008], ["Si", 0.8286, 0.1659, 0.0002], ["C", 0.1675, 0.6623, 0.014], ["C", 0.3294, 0.9942, 0.0151], ["C", 0.1684, 0.1653, 0.0141], ["C", 0.3352, 0.4984, 0.0134], ["C", 0.5014, 0.829, 0.0151], ["C", 0.4997, 0.3341, 0.0132], ["C", 0.669, 0.6674, 0.0146], ["C", 0.8389, 0.0042, 0.0144], ["C", 0.6617, 0.1663, 0.0132], ["C", 0.8331, 0.4998, 0.0147], ["C", 0.0018, 0.833, 0.014], ["C", 0.0004, 0.3299, 0.0137], ["Si", 0.167, 0.6659, 0.0565], ["Si", 0.3319, 0.9986, 0.057], ["Si", 0.1665, 0.1663, 0.0565], ["Si", 0.3337, 0.4996, 0.0563], ["Si", 0.4998, 0.832, 0.057], ["Si", 0.4999, 0.3338, 0.0563], ["Si", 0.6667, 0.6664, 0.0568], ["Si", 0.8351, 0.0013, 0.0567], ["Si", 0.6657, 0.167, 0.0563], ["Si", 0.8329, 0.4997, 0.0568], ["Si", 0.0005, 0.8336, 0.0565], ["Si", 0.0003, 0.3324, 0.0563], ["C", 0.1667, 0.5, 0.0707], ["C", 0.3333, 0.8333, 0.0707], ["C", 0.1667, 1.0, 0.0707], ["C", 0.3333, 0.3333, 0.0707], ["C", 0.5, 0.6667, 0.0707], ["C", 0.5, 0.1667, 0.0707], ["C", 0.6667, 0.5, 0.0707], ["C", 0.8333, 0.8333, 0.0707], ["C", 0.6667, 1.0, 0.0707], ["C", 0.8333, 0.3333, 0.0707], ["C", 0.0, 0.6667, 0.0707], ["C", 0.0, 0.1667, 0.0707], ["Si", 0.1667, 0.5, 0.1133], ["Si", 0.3333, 0.8333, 0.1133], ["Si", 0.1667, 1.0, 0.1133], ["Si", 0.3333, 0.3333, 0.1133], ["Si", 0.5, 0.6667, 0.1133], ["Si", 0.5, 0.1667, 0.1133], ["Si", 0.6667, 0.5, 0.1133], ["Si", 0.8333, 0.8333, 0.1133], ["Si", 0.6667, 1.0, 0.1133], ["Si", 0.8333, 0.3333, 0.1133], ["Si", 0.0, 0.6667, 0.1133], ["Si", 0.0, 0.1667, 0.1133], ["C", 0.1667, 0.6667, 0.1275], ["C", 0.3333, 0.0, 0.1275], ["C", 0.1667, 0.1667, 0.1275], ["C", 0.3333, 0.5, 0.1275], ["C", 0.5, 0.8333, 0.1275], ["C", 0.5, 0.3333, 0.1275], ["C", 0.6667, 0.6667, 0.1275], ["C", 0.8333, 0.0, 0.1275], ["C", 0.6667, 0.1667, 0.1275], ["C", 0.8333, 0.5, 0.1275], ["C", 0.0, 0.8333, 0.1275], ["C", 0.0, 0.3333, 0.1275], ["Si", 0.1667, 0.6667, 0.17], ["Si", 0.3333, 0.0, 0.17], ["Si", 0.1667, 0.1667, 0.17], ["Si", 0.3333, 0.5, 0.17], ["Si", 0.5, 0.8333, 0.17], ["Si", 0.5, 0.3333, 0.17], ["Si", 0.6667, 0.6667, 0.17], ["Si", 0.8333, 0.0, 0.17], ["Si", 0.6667, 0.1667, 0.17], ["Si", 0.8333, 0.5, 0.17], ["Si", 0.0, 0.8333, 0.17], ["Si", 0.0, 0.3333, 0.17], ["C", 1.0, 0.5, 0.1841], ["C", 0.1667, 0.8333, 0.1841], ["C", 0.0, 0.0, 0.1841], ["C", 0.1667, 0.3333, 0.1841], ["C", 0.3333, 0.6667, 0.1841], ["C", 0.3333, 0.1667, 0.1841], ["C", 0.5, 0.5, 0.1841], ["C", 0.6667, 0.8333, 0.1841], ["C", 0.5, 1.0, 0.1841], ["C", 0.6667, 0.3333, 0.1841], ["C", 0.8333, 0.6667, 0.1841], ["C", 0.8333, 0.1667, 0.1841], ["Si", 1.0, 0.5, 0.2267], ["Si", 0.1667, 0.8333, 0.2267], ["Si", 0.0, 0.0, 0.2267], ["Si", 0.1667, 0.3333, 0.2267], ["Si", 0.3333, 0.6667, 0.2267], ["Si", 0.3333, 0.1667, 0.2267], ["Si", 0.5, 0.5, 0.2267], ["Si", 0.6667, 0.8333, 0.2267], ["Si", 0.5, 1.0, 0.2267], ["Si", 0.6667, 0.3333, 0.2267], ["Si", 0.8333, 0.6667, 0.2267], ["Si", 0.8333, 0.1667, 0.2267], ["C", 0.1667, 0.6667, 0.2409], ["C", 0.3333, 0.0, 0.2409], ["C", 0.1667, 0.1667, 0.2409], ["C", 0.3333, 0.5, 0.2409], ["C", 0.5, 0.8333, 0.2409], ["C", 0.5, 0.3333, 0.2409], ["C", 0.6667, 0.6667, 0.2409], ["C", 0.8333, 0.0, 0.2409], ["C", 0.6667, 0.1667, 0.2409], ["C", 0.8333, 0.5, 0.2409], ["C", 0.0, 0.8333, 0.2409], ["C", 0.0, 0.3333, 0.2409], ["H", 0.1667, 0.6667, 0.265], ["H", 0.3333, 0.0, 0.265], ["H", 0.1667, 0.1667, 0.265], ["H", 0.3333, 0.5, 0.265], ["H", 0.5, 0.8333, 0.265], ["H", 0.5, 0.3333, 0.265], ["H", 0.6667, 0.6667, 0.265], ["H", 0.8333, 0.0, 0.265], ["H", 0.6667, 0.1667, 0.265], ["H", 0.8333, 0.5, 0.265], ["H", 0.0, 0.8333, 0.265], ["H", 0.0, 0.3333, 0.265], ["O", 0.0232, 0.8481, 0.8634], ["O", 0.7354, 0.6537, 0.8384], ["Hf", 0.5281, 0.5447, 0.8219], ["Sm", 0.3703, 0.3591, 0.6851], ["O", 0.3256, 0.4028, 0.7941], ["Hf", 0.8247, 0.8123, 0.8705], ["O", 0.1767, 0.3247, 0.9619], ["O", 0.9849, 0.0228, 0.7773], ["O", 0.8103, 0.4321, 0.7817], ["O", 0.4619, 0.9434, 0.8515], ["O", 0.9258, 0.8896, 0.7182], ["O", 0.001, 0.3064, 0.7832], ["O", 0.1879, 0.9131, 0.7217], ["O", 0.845, 0.1778, 0.6516], ["Sm", 0.9634, 0.708, 0.6936], ["O", 0.9834, 0.4845, 0.9645], ["O", 0.7112, 0.8633, 0.653], ["O", 0.6395, 0.3239, 0.6529], ["O", 0.7144, 0.9597, 0.784], ["O", 0.32, 0.4399, 0.8549], ["Sm", 0.6105, 0.3634, 0.7531], ["Hf", 0.7521, 0.537, 0.9303], ["O", 0.2161, 0.8058, 0.8991], ["Hf", 0.1358, 0.2809, 0.8702], ["Sm", 0.5957, 0.1343, 0.9369], ["O", 0.495, 0.34, 0.823], ["O", 0.0917, 0.1606, 0.8304], ["O", 0.7309, 0.2148, 0.8904], ["Hf", 0.5406, 0.8923, 0.8146], ["O", 0.0064, 0.3392, 0.8451], ["Sm", 0.3826, 0.32, 0.9319], ["O", 0.3353, 0.1473, 0.9642], ["O", 0.1634, 0.1761, 0.712], ["O", 0.4697, 0.9614, 0.9659], ["O", 0.8377, 0.6747, 0.6535], ["Sm", 0.5368, 0.2372, 0.8644], ["Sm", 0.9744, 0.4496, 0.7481], ["O", 0.3118, 0.6619, 0.6533], ["O", 0.992, 0.3319, 0.7053], ["O", 0.4103, 0.8964, 0.7812], ["Sm", 0.9407, 0.0931, 0.6861], ["O", 0.1756, 0.1831, 0.9044], ["Hf", 0.9017, 0.3964, 0.8764], ["Hf", 0.6861, 0.0127, 0.8735], ["O", 0.4852, 0.4311, 0.7277], ["O", 0.5555, 0.1729, 0.7205], ["Sm", 0.7831, 0.8089, 0.7597], ["O", 0.326, 0.5375, 0.7041], ["Hf", 0.9125, 0.1328, 0.8058], ["Sm", 0.8989, 0.6088, 0.8142], ["O", 0.6553, 0.8346, 0.8506], ["O", 0.5837, 0.4087, 0.9024], ["Sm", 0.1859, 0.969, 0.9285], ["Sm", 0.3586, 0.0104, 0.6853], ["Hf", 0.2326, 0.7858, 0.7509], ["O", 0.1318, 0.6738, 0.8346], ["Sm", 0.7553, 0.2757, 0.6868], ["O", 0.6934, 0.854, 0.9658], ["Hf", 0.1212, 0.0342, 0.743], ["O", 0.805, 0.4741, 0.7184], ["O", 0.8373, 0.6685, 0.9642], ["O", 0.5186, 0.5191, 0.9614], ["O", 0.7474, 0.0599, 0.7073], ["O", 0.159, 0.8087, 0.963], ["O", 0.3982, 0.8536, 0.7167], ["O", 0.1589, 0.8415, 0.656], ["O", 0.1633, 0.3398, 0.6548], ["O", 0.0428, 0.7508, 0.7696], ["Hf", 0.2851, 0.2011, 0.8099], ["O", 0.3252, 0.1662, 0.6541], ["O", 0.6271, 0.5854, 0.7814], ["O", 0.666, 0.3549, 0.9614], ["O", 0.3029, 0.0731, 0.8414], ["O", 0.1177, 0.6324, 0.7131], ["O", 0.9911, 0.5019, 0.6542], ["O", 0.3396, 0.6577, 0.9621], ["O", 0.812, 0.1656, 0.9632], ["O", 0.4449, 0.6761, 0.8097], ["O", 0.593, 0.7718, 0.7337], ["O", 0.2991, 0.1289, 0.7706], ["Sm", 0.191, 0.5033, 0.8141], ["Sm", 0.5194, 0.7684, 0.6834], ["O", 0.7403, 0.708, 0.9078], ["O", 0.2084, 0.5951, 0.7666], ["O", 0.4083, 0.1226, 0.9076], ["Sm", 0.5468, 0.7321, 0.9338], ["Hf", 0.147, 0.5054, 0.6824], ["Hf", 0.2247, 0.8626, 0.8573], ["O", 0.784, 0.4241, 0.8478], ["O", 0.5093, 0.9841, 0.6548], ["O", 0.0691, 0.3803, 0.902], ["O", 0.7293, 0.0997, 0.8297], ["Sm", 0.5931, 0.9976, 0.7432], ["O", 0.8809, 0.0305, 0.8845], ["O", 0.915, 0.5421, 0.9074], ["O", 0.5019, 0.5382, 0.6532], ["Sm", 0.4096, 0.5603, 0.7522], ["Sm", 0.9791, 0.1609, 0.9352], ["Sm", 0.1448, 0.6132, 0.9329], ["O", 0.5838, 0.9327, 0.9107], ["O", 0.0183, 0.0051, 0.9618]]}, "definitions": "The barrier for holes is the channel's valence edge less the insulator's, and that for electrons is the insulator's conduction edge less the channel's. By our own rule, the glass's valence edge passes over one filled level for every 20 anions, which in oxides usually puts it 0.2 to 0.7 eV under the highest, and with nitrogen can put it further. Its conduction edge passes over up to as many empty levels that are spread over fewer than ten atoms.", "run_times": ["r²SCAN and HSE06 on the channel's crystal in our DFT code (8 atoms): 8 s on 16 vCPUs (Intel Xeon).", "melt, quench and vibrations of the glass with PET-MAD, 6 runs (100 atoms): 1,851 to 1,987 s each on 4 vCPUs (AMD EPYC).", "r²SCAN relaxation of the glass in our DFT code, 6 runs (100 atoms): 214 to 897 s each on 16 vCPUs (Intel Xeon).", "levels of the glass in our DFT code, once with HSE06 and twice with dielectric-dependent PBE0, 6 runs (100 atoms): 527 to 789 s each on 16 vCPUs (Intel Xeon).", "melt and quench of the insulator on the channel with PET-MAD, 10 runs (269 atoms): 707 to 1,552 s each on 16 vCPUs (AMD EPYC, Intel Xeon).", "r²SCAN relaxation of the stack in our DFT code, 10 runs (365 atoms): 234 to 683 s each on 16 vCPUs (AMD EPYC, Intel Xeon)."]}